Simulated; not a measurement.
{"step": "Me-amd* + NH3* → HMe-amd* + NH2*", "abbreviations": {"HMe-amd": "N,N'-dimethylacetamidine, C4H10N2", "Me-amd": "N,N'-dimethylacetamidinate, C4H9N2"}, "face": "Co(0001)", "about": "Part of a network of reactions for the thermal atomic layer deposition of Co on itself. The slab was cut from the crystal at rev-vdW-DF2's lattice (a = 2.478, c = 4.003 Å), and is 6.0 Å thick, with its lowest 50% of atoms held. It's a magnet in rev-vdW-DF2, with up to 1.7 μB on an atom, and the learned potentials that proposed its structures take no spin. In rev-vdW-DF2's tests of this slab with Cl, CO and an adatom, a finer k-mesh than the energies' moved an energy of adsorption by up to 0.02 eV (1.2%), a wider cell (where the site was the same) by 0.01 eV (0.7%), and more held layers by 0.02 eV (0.9%), where the percentages are of those energies' mean size. r²SCAN+rVV10 makes the clean slab a stronger magnet than rev-vdW-DF2 does (1.80 μB an atom against 1.67), and can stand apart on it: counted from CH₄ and H₂, it puts a C atom 0.67 eV higher, against at most 0.13 on the pure metals without spin.", "method": "Plane-wave PAW DFT in our DFT code. rev-vdW-DF2 made the structures and vibrations, from starts that learned potentials proposed, and r²SCAN+rVV10, optB88-vdW and RPBE are single points on those structures. optB88-vdW is close kin to rev-vdW-DF2, so their agreement shows little, and RPBE has no dispersion, so it binds large fragments too weakly. A star marks what is adsorbed. Each fragment is alone in its cell on a clean face, where a film that grows is crowded and rough. Energies are electronic, with no zero-point energy unless they say so. The slab is Co64, with its lowest 32 atoms held, in a cell of 0.85 nm² by 25 Å, with a dipole correction. Its k-mesh is 2×2 shifted for structures and 3×3 shifted for energies, which are extrapolated from a Gaussian smearing of 0.2 eV. Each energy had a search for lower electronic states. rev-vdW-DF2's also tested for a magnet, and the other methods have spin only where it found one. Wavenumbers are with the slab held still, so by the reduced mass the stretch of a bond to one of its atoms is too low, by up to about half where that atom is much the lighter. Reactants and products are each at their lowest found, and apart, from runs that aren't among those timed here. Atoms count as bonded within 1.22 times the sum of their covalent radii plus 0.1 Å, and hollows of different stacking aren't told apart.", "search": "The learned potential PET-MAD began 18 scans and 40 guesses with the bonds half made, and refined the lowest, which it also tried at 24 other places. Another learned potential climbed from 32 copies of the lowest tops. DFT tried 3 of the lowest paths, and a lower one may exist. Moves between sites and conformers are taken to be faster than the step. One calculator jumped between all these structures, which is the likely cause of any warning on its trajectory's energy.", "known_errors": ["Against 15 barriers of small molecules on Ru, Rh, Ir and NiAl, derived from measurements (three are those of functionals that match molecular beams, one of them RPBE), the mean absolute error was 0.41 eV (46% of the mean size) in rev-vdW-DF2, 0.50 (55%) in r²SCAN+rVV10, 0.35 (39%) in optB88-vdW and 0.16 (18%) in RPBE. On average rev-vdW-DF2 put the 7 from the gas 0.56 eV (77%) too low, the 5 splittings on the surface 0.29 eV (31%) too low and the 3 recombinations 0.28 eV (22%) too high. In rev-vdW-DF2, 29 differences between them of over 0.2 eV (0.87 on average) were 58% off, and 86% had the right sign. So rev-vdW-DF2 missed our pass mark (0.2 eV and 25%, with differences under 50% off and 85% right in sign). RPBE met it. Trends between faces are barely tested. No measured case had a halogen, a precursor or a large ligand, or was on Mo or a silicide.", "A random 162 steps were searched again on PET-MAD alone, about three times as hard and from another seed. In rev-vdW-DF2 its top was over 0.1 eV lower (about 14% of a typical barrier) in 24, and that much higher in 11. Only 10 of the lower ones were converged saddles that lead to the products, and those were at most 0.5 eV lower.", "As a test of the program alone, VASP made r²SCAN+rVV10 single points on the same structures for 1099 steps of smaller fragments without spin. Its barriers differed from our DFT code's by a mean 0.004 eV (0.6% of their mean size), and by at most 0.03."], "outcome": "The top is a saddle that was converged on DFT's forces, with a negative curvature along its mode. DFT relaxations from its two sides gave the structures before and after it. Those could stop at 0.05 eV/Å, so either may be a shelf and no true minimum.", "top_above_the_reactants_eV": {"rev-vdW-DF2": 0.87, "r²SCAN+rVV10": 1.04, "optB88-vdW": 0.91, "RPBE": 1.21, "range": "0.34 eV, 34% of their mean size (0.17 eV without RPBE)"}, "reaction_energy_eV": {"rev-vdW-DF2": 0.34, "r²SCAN+rVV10": 0.31, "optB88-vdW": 0.39, "RPBE": 0.67, "range": "0.36 eV, 84% of their mean size (0.08 eV without RPBE)", "signs": "agree"}, "rates": {"about": "By transition-state theory, at kT/h over the highest in free energy of the top and the two sides, with no tunnelling, diffusion or count of equivalent paths. Where two fragments meet, a constant is per site, and is to be multiplied by both coverages. The adsorbate's atoms vibrate harmonically on a rigid slab, with imaginary modes and those under 50 cm⁻¹ raised to that, which understates the entropy of what is loosely bound.", "°C": [200, 300, 400], "forward": {"rev-vdW-DF2_zero_point_change_to_the_top_eV": -0.13, "rev-vdW-DF2_prefactor_over_the_top_at_300_°C_per_s": "1.5e+11", "log10_rate_constant_per_s": {"rev-vdW-DF2": [3.3, 4.7, 5.6], "r²SCAN+rVV10": [1.5, 3.2, 4.3], "optB88-vdW": [2.8, 4.3, 5.3], "RPBE": [-0.3, 1.7, 3.1], "range": [3.6, 3.0, 2.5], "range_without_RPBE": [1.8, 1.5, 1.3]}}, "backward": {"rev-vdW-DF2_zero_point_change_to_the_top_eV": -0.12, "rev-vdW-DF2_prefactor_over_the_top_at_300_°C_per_s": "5.9e+12", "log10_rate_constant_per_s": {"rev-vdW-DF2": [8.4, 9.2, 9.7], "r²SCAN+rVV10": [6.3, 7.4, 8.2], "optB88-vdW": [8.5, 9.3, 9.8], "RPBE": [8.4, 9.2, 9.7], "range": [2.2, 1.9, 1.6], "range_without_RPBE": [2.2, 1.9, 1.6]}}}, "in_rev-vdW-DF2": {"apart": {"Me-amd*": "N to 2 Co; N to 1 Co", "NH3*": "N to 1 Co", "HMe-amd*": "N to 2 Co; C to 1 Co; N to 1 Co", "NH2*": "N to 2 Co"}, "along_the_path": {"before": {"eV_against_the_top_on_the_structures_mesh": -0.65, "parting_N16–H19_Å": 1.03, "forming_N5–H19_Å": 2.09, "bonded": "N to 1 Co (×2); N to 2 Co"}, "top": {"eV_against_the_top_on_the_structures_mesh": 0.0, "parting_N16–H19_Å": 1.48, "forming_N5–H19_Å": 1.16, "bonded": "N to 1 Co (×2); C to 1 Co; N to 2 Co"}, "after": {"eV_against_the_top_on_the_structures_mesh": -0.34, "parting_N16–H19_Å": 2.83, "forming_N5–H19_Å": 1.03, "bonded": "N to 1 Co; C to 1 Co; N to 2 Co (×2)"}}, "at_the_top": {"bonds_to_the_slab_Å": {"N5–Co(s)": [2.02], "C6–Co(s)": [2.15], "N11–Co(s)": [2.02, 2.03], "N16–Co(s)": [1.96]}, "own_bonds_Å": {"C1–N5": 1.47, "N5–C6": 1.42, "C6–C7": 1.51, "C6–N11": 1.39, "N11–C12": 1.47, "N5–H19": 1.16}, "bader_charge_e": -0.69, "bader_charges_e": {"C1": 0.3, "N5": -1.06, "C6": 0.66, "C7": 0.02, "N11": -1.07, "C12": 0.3, "N16": -1.09}, "work_function_eV": {"clean": 5.21, "with_it": 3.55}, "d_band_centre_of_the_bonded_atoms_when_clean_eV": -1.39, "moment_of_the_cell_μB": {"clean": 106.89, "with_it": 105.78}, "largest_move_of_a_slab_atom_Å": 0.21, "wavenumbers_cm-1": "382i 83 101 109 124 146 169 197 223 246 260 275 307 334 393 410 414 474 510 567 676 684 728 908 929 1001 1008 1067 1074 1089 1107 1141 1247 1284 1343 1353 1390 1397 1405 1417 1427 1432 1434 1451 1487 1608 2866 2890 2894 2921 2953 2979 2996 3008 3042 3322 3410", "structure_Å": "C1 0.00 0.00 2.85; H2 -0.26 -1.02 2.53; H3 -0.22 0.11 3.93; H4 1.08 0.13 2.69; N5 -0.69 1.02 2.05; C6 -2.10 1.10 2.14; C7 -2.81 0.25 3.17; H8 -2.45 -0.78 3.13; H9 -2.63 0.64 4.19; H10 -3.89 0.23 2.98; N11 -2.63 2.31 1.73; C12 -3.60 2.94 2.64; H13 -4.42 2.27 2.93; H14 -4.04 3.83 2.14; H15 -3.08 3.29 3.54; N16 0.64 3.27 2.08; H17 0.18 4.10 2.46; H18 1.57 3.23 2.52; H19 -0.16 2.04 2.19; Co(s) -0.52 0.97 0.04; Co(s) -3.04 1.04 0.21; Co(s) -1.85 3.22 0.08; Co(s) 0.69 3.22 0.12"}}, "run_times": ["a search for a fragment's poses with the learned potential PET-MAD (79 atoms): 673 s on 16 vCPUs (Intel Xeon).", "a search for a step's saddles with the learned potential PET-MAD (83 atoms): 1,879 s on 16 vCPUs (Intel Xeon).", "rev-vdW-DF2 search for a saddle and its ends in our DFT code, with the learned potential PET-MAD choosing the steps, 2 runs (83 atoms): 514 to 1,744 s each on 16 vCPUs (AMD EPYC, Intel Xeon).", "rev-vdW-DF2 relaxation of a slab in our DFT code (64 atoms): 82 s on 16 vCPUs (Intel Xeon).", "rev-vdW-DF2 single point on a slab in our DFT code, with a search for lower electronic states, 3 runs (64 to 83 atoms): 125 to 431 s each on 16 vCPUs (AMD EPYC, Intel Xeon).", "r²SCAN+rVV10 single point on a slab in our DFT code, with a search for lower electronic states, 2 runs (64 to 83 atoms): 301 to 657 s each on 16 vCPUs (AMD EPYC, Intel Xeon).", "optB88-vdW single point on a slab in our DFT code, with a search for lower electronic states, 2 runs (64 to 83 atoms): 136 to 220 s each on 16 vCPUs (AMD EPYC).", "RPBE single point on a slab in our DFT code, with a search for lower electronic states, 2 runs (64 to 83 atoms): 103 to 466 s each on 16 vCPUs (AMD EPYC, Intel Xeon).", "searches for saddles and their ends with a learned potential, and not DFT (83 atoms): 30 s on one shared H100.", "rev-vdW-DF2 force constants of an adsorbate by finite differences in our DFT code, 4 runs (83 atoms): 561 to 1,242 s each on 16 vCPUs (AMD EPYC, Intel Xeon)."]}